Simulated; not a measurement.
{"material": "A free film of α (corundum, R-3c) Al2O3 with (11-20) faces, 10 layers of cations thick, at its crystal's own lattice, bare", "series": ["A free film of α (corundum, R-3c) Al2O3 with (11-20) faces, at its crystal's own lattice, bare. What changes is the thickness.", "A free film of a compound in the phase α (corundum, R-3c) with (11-20) faces, 10 layers of cations thick, at its crystal's own lattice, bare. What changes is the compound."], "method": "Plane-wave PAW DFT in VASP 6.6.1, with static nuclei and a 600 eV cutoff, on a neutral periodic film of Al40O60 with 14 Å of vacuum and a dipole correction. It was cut from the crystal's r²SCAN+rVV10 structure (indexed on a cell of 4.750, 4.750 and 12.963 Å at 90.0°, 90.0° and 120.0°), with a face of 5.118 × 6.982 Å at 84.2°. Energies are on a 2×2 k-mesh that is shifted off Γ. Levels are on a 4×2 one with Γ, which can miss a band's edge, and so are HSE06's energies, as differences from r²SCAN+rVV10's. One-shot HSE06 is HSE06's energy and levels on r²SCAN+rVV10's orbitals, without self-consistency. There is no vibrational energy, substrate or electrode. The learned potential PET-MAD, with an electrostatic term of ours, relaxed 230 arrangements of a face on 1 cut between the layers of cations, with the inside held, and then 34 whole films. It also relaxed 5 starts made from the forms that like films take at another thickness or strain, in a smaller cell or in a like compound. With steps from PET-MAD, r²SCAN+rVV10 relaxed 4 structures, and this is the lowest that keeps the phase. The others ended +0.08, +0.08 and +0.15 eV from it. No larger cell was searched, and no other phase unless this film or a like one fell into it. Every atom was free, with no symmetry. The other functionals' values are single points on that structure and on its crystal's. By our own marks, a film keeps its phase if at most a twentieth of its middle layers' bonds break, as few are new, and as vectors they lie within 0.35 Å of the crystal's on average. A bond that moves by over 1.2 Å counts as broken.", "known_errors": ["r²SCAN+rVV10's bare surface energies, as means over Wulff shapes, against 17 measured on oxides, nearly all by calorimetry on powders: 28% off on average (our mark is 25%), and 7 are too large in size; the changes between them are 79% off (mark 50%), and 37 of 49 go the right way. This missed our marks. The measurements disagree too: monoclinic ZrO2 has 3.45 J/m² by its heat of solution (Radha et al., 2009), and 1.93 by that of adsorbing water (Drazin and Castro, 2015).", "r²SCAN+rVV10's shifts of the outer atoms, against 18 from diffraction on TiO2, Al2O3, MgO and ZnO: 64% off on average (our mark is 40%), and 12 are too large in size; 16 of 18 have the right sign. This missed our marks.", "The crystals' ionisation energies in HSE06, one-shot or self-consistent, against 9 from photoemission on oxides and GaN: 7% off on average (our mark is 10%), and 3 are too large in size; the changes between them are 71% off (mark 50%), and 24 of 27 go the right way. This missed our marks.", "A search with twice the effort, from another seed, found a lower form, by over 0.02 J/m², in 0 of 40 bare films that keep their phase. The largest gain was 0.00 J/m², or 0% of their mean surface energy.", "The records give the forms so found, but a film with no such start may have missed as much.", "In PBEsol, Quantum ESPRESSO's energies for each area differ from VASP's by 1.1% on average, in 82 of our bare films.", "On average over the 27 of our bare Al2O3 films that had both, one-shot HSE06 differs from self-consistent HSE06 by 0.2% in the energy for each area, +0.06 eV (+0.8%) in the ionisation energy and -0.01 eV (-0.2%) in the gap."], "thickness_at_the_crystal's_density_nm": 2.37, "r²SCAN+rVV10_phase": "Of the 120 bonds that its middle has as cut, it has broken 0, and it has made 0 new. As vectors they lie 0.00 Å from the crystal's. The coordination there is 5.8. So it keeps its phase.", "energies": {"about": "The film's energy over that of its crystal, for the area of its two faces, so it's their mean.", "surface_energy_J_per_m2": {"r²SCAN+rVV10": 2.533, "r²SCAN": 2.289, "PBEsol": 2.158, "LDA": 2.4, "one-shot HSE06": 2.125, "spread_as_percent_of_the_main_value": 16}, "the_compound's_usual_phase": "α (corundum, R-3c)", "the_film's_energy_over_that_phase's_crystal_meV_per_cation": {"r²SCAN+rVV10": 281.0, "r²SCAN": 254.0, "PBEsol": 239.4, "LDA": 266.3, "one-shot HSE06": 235.7}}, "r²SCAN+rVV10_stress": {"about": "The film's stress beyond its crystal's, as the mean of its two faces. It's positive where a face would shrink, and x is along the cell's first axis.", "surface_stress_N_per_m": {"xx": 0.41, "yy": 3.22, "xy": -1.26}}, "levels_eV": {"the_top's_vacuum_over_the_bottom's": {"r²SCAN+rVV10": 0.0, "r²SCAN": 0.0, "PBEsol": 0.0, "LDA": 0.0}, "about_the_edges": "Against the vacuum beside each face. The film's own edges are its last filled and first empty levels, wherever in the film they lie. The crystal's edges are those of the bulk, placed by the mean potential at the middle layers' cations, so they leave out surface states and confinement.", "the_film's_own_edges": {"r²SCAN+rVV10": {"top": {"ionisation_energy": 7.27, "electron_affinity": 3.21}, "bottom": {"ionisation_energy": 7.27, "electron_affinity": 3.21}, "gap": 4.06}, "one-shot HSE06": {"top": {"ionisation_energy": 8.11, "electron_affinity": 3.02}, "bottom": {"ionisation_energy": 8.11, "electron_affinity": 3.02}, "gap": 5.09}}, "the_crystal's_edges": {"r²SCAN+rVV10": {"top": {"ionisation_energy": 8.8, "electron_affinity": 1.61}, "bottom": {"ionisation_energy": 8.8, "electron_affinity": 1.61}, "gap": 7.19}, "one-shot HSE06": {"top": {"ionisation_energy": 9.61, "electron_affinity": 1.47}, "bottom": {"ionisation_energy": 9.61, "electron_affinity": 1.47}, "gap": 8.14}}}, "r²SCAN+rVV10_structure": {"about": "Coordinations are Hoppe's effective ones, with their weighted bond lengths. An anion's charge is Bader's, with its hydrogens'. A face's anions are those down to 1.2 Å under its outer layer of cations.", "space_group_within_0.05_A": "P2/c", "its_cut_leaves_two_like_faces": true, "the_crystal": {"coordination": 5.8, "bond_A": 1.899, "bader_charge_e": 2.52, "anions": ["6 O on 4 cations at 1.91 Å, -1.68 e"]}, "layers_of_cations_from_the_top": {"coordination": [4.5, 5.8, 5.8, 5.8, 5.8, 5.8, 5.8, 5.8, 5.8, 4.5], "bond_A": [1.851, 1.899, 1.898, 1.898, 1.898, 1.898, 1.898, 1.898, 1.899, 1.851], "bader_charge_e": [2.5, 2.52, 2.52, 2.52, 2.52, 2.52, 2.52, 2.52, 2.52, 2.5]}, "spacings_between_them_A": [2.357, 2.379, 2.373, 2.372, 2.372, 2.372, 2.373, 2.379, 2.357], "their_changes_from_the_crystal's_percent": [-0.8, 0.2, -0.1, -0.1, -0.1, -0.1, -0.1, 0.2, -0.8], "each_face's_anions_and_any_foreign_ones_inside": {"top": ["1 O on 2 cations at 1.72 Å, -1.62 e", "2 O on 3 cations at 1.84 Å, -1.65 e", "3 O on 4 cations at 1.96 Å, -1.68 e"], "bottom": ["1 O on 2 cations at 1.72 Å, -1.62 e", "2 O on 3 cations at 1.84 Å, -1.65 e", "3 O on 4 cations at 1.96 Å, -1.68 e"]}, "cell_A": [[5.118, 0.0, 0.0], [0.71, 6.946, 0.0], [0.0, 0.0, 37.2]], "fractional_positions": {"O": "0.0001 0.7500 0.8118; 0.3556 0.4005 0.8050; 0.6445 0.0994 0.8050; 0.6512 0.6000 0.7703; 0.3487 0.9000 0.7703; 0.0000 0.2501 0.7641; 0.4999 0.2500 0.7453; 0.8501 0.9040 0.7420; 0.1498 0.5961 0.7420; 0.1537 0.0971 0.7041; 0.8461 0.4030 0.7041; 0.4999 0.7501 0.6992; 0.9999 0.7500 0.6841; 0.6536 0.0966 0.6785; 0.3462 0.4036 0.6785; 0.6528 0.5974 0.6400; 0.3469 0.9027 0.6400; 0.9999 0.2500 0.6348; 0.4998 0.2500 0.6202; 0.8468 0.9030 0.6151; 0.1529 0.5971 0.6151; 0.8467 0.4032 0.5762; 0.1529 0.0969 0.5761; 0.4998 0.7500 0.5710; 0.9998 0.7501 0.5565; 0.6529 0.0969 0.5514; 0.3467 0.4032 0.5514; 0.6528 0.5969 0.5124; 0.3466 0.9032 0.5124; 0.9997 0.2501 0.5072; 0.4997 0.2501 0.4928; 0.8466 0.9032 0.4876; 0.1528 0.5969 0.4876; 0.8466 0.4033 0.4486; 0.1528 0.0969 0.4486; 0.4997 0.7501 0.4435; 0.9997 0.7501 0.4290; 0.3466 0.4033 0.4239; 0.6527 0.0969 0.4239; 0.6527 0.5971 0.3849; 0.3466 0.9031 0.3849; 0.9996 0.2501 0.3798; 0.4996 0.2501 0.3652; 0.8467 0.9028 0.3600; 0.1525 0.5975 0.3600; 0.8459 0.4036 0.3215; 0.1532 0.0966 0.3215; 0.4996 0.7501 0.3159; 0.9996 0.7501 0.3008; 0.3457 0.4030 0.2959; 0.6534 0.0972 0.2959; 0.6494 0.5962 0.2580; 0.3497 0.9041 0.2580; 0.9995 0.2501 0.2546; 0.4995 0.2501 0.2359; 0.8483 0.9001 0.2297; 0.1508 0.6001 0.2297; 0.1440 0.0996 0.1950; 0.8550 0.4007 0.1950; 0.4996 0.7502 0.1882", "Al": "0.7387 0.8618 0.7880; 0.2615 0.6382 0.7880; 0.6849 0.3450 0.7855; 0.3152 0.1551 0.7855; 0.2070 0.8509 0.7245; 0.7929 0.6491 0.7244; 0.7985 0.1461 0.7223; 0.2014 0.3540 0.7223; 0.7055 0.8505 0.6595; 0.2943 0.6496 0.6595; 0.2970 0.1474 0.6593; 0.7027 0.3528 0.6593; 0.2034 0.8518 0.5957; 0.7962 0.1479 0.5956; 0.2034 0.3522 0.5956; 0.7962 0.6483 0.5956; 0.7034 0.3520 0.5319; 0.2961 0.1482 0.5319; 0.7034 0.8519 0.5319; 0.2961 0.6482 0.5319; 0.2033 0.8520 0.4681; 0.7961 0.6482 0.4681; 0.2033 0.3520 0.4681; 0.7961 0.1482 0.4681; 0.7032 0.3522 0.4044; 0.2960 0.1479 0.4044; 0.7032 0.8518 0.4044; 0.2961 0.6484 0.4044; 0.2024 0.3528 0.3407; 0.7967 0.1474 0.3407; 0.2052 0.8506 0.3405; 0.7940 0.6496 0.3405; 0.7010 0.3541 0.2777; 0.2981 0.1462 0.2777; 0.7065 0.8510 0.2756; 0.2926 0.6492 0.2756; 0.8147 0.1552 0.2145; 0.1844 0.3451 0.2145; 0.7609 0.6384 0.2120; 0.2382 0.8619 0.2120"}}, "run_times": ["a crystal's r²SCAN+rVV10 relaxation in VASP, with steps from PET-MAD (10 atoms): 409 s on 8 vCPUs (AMD EPYC).", "a search of the faces with the learned potential PET-MAD, 2 runs (100 atoms): 149 to 391 s each on 16 vCPUs (AMD EPYC).", "a film's r²SCAN+rVV10 relaxation in VASP, with steps from PET-MAD, 4 runs (100 atoms): 1,039 to 2,129 s each on 32 vCPUs (AMD EPYC).", "relaxations with the learned potential PET-MAD (100 atoms): 44 s on 8 vCPUs (AMD EPYC).", "a film's single points in VASP, in r²SCAN+rVV10, r²SCAN, PBEsol and the LDA, with Bader's charges by critic2 (100 atoms): 1,179 s on 32 vCPUs (AMD EPYC).", "a film's one-shot HSE06 single point in VASP, after one in r²SCAN+rVV10 (100 atoms): 2,871 s on 32 vCPUs (AMD EPYC).", "a crystal's single points in VASP, in r²SCAN+rVV10, r²SCAN, PBEsol and the LDA, with Bader's charges by critic2, 2 runs (10 atoms): 185 to 260 s each on 8 vCPUs (AMD EPYC).", "a crystal's one-shot HSE06 single point in VASP, after one in r²SCAN+rVV10, 2 runs (10 atoms): 212 to 222 s each on 8 vCPUs (AMD EPYC)."]}